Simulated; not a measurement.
{"formula": "CH3NH3InI3", "space_group": "Pm", "property": "orbital make-up of the electronic states", "method": {"name": "r²SCAN+rVV10, with Löwdin's projections of the states", "program": "our DFT code", "known_error": "In our tests on 61 crystals, our DFT code and VASP agreed within 0.05 eV on a centre and 1 point on a share nine times in ten, but another choice of orbitals often changes a share by 10 to 60% of itself, and typically moves a centre by 0.1 eV, or by 0.3 for an early metal's d and 0.7 for a metal's p."}, "notes": ["Our DFT code projects the states on free atoms' orbitals, made orthogonal by Löwdin's method, and our own script averages over energy, so counts and shares are approximate.", "A shell's centre is the mean energy of the middle 80% of its filled states, over all its element's atoms, and its marks are the means around their 10% and 90% points. Its count includes its share of the bonds, so a formally empty shell has one too.", "Energies are from the Fermi level, and states are counted down to −12 eV, or −17 for In 5s. A shell may have gaps between its marks, so its centre is a mean and needn't be a level. Weight in a distant band can pull a mark far out, and the centre too.", "Densities of states are of both spins, and are converged to about 5%, except beside narrow peaks and in dips. Those at the Fermi level are averaged over about 0.1 eV, so beside a steep edge they take in its tail.", "The rest of the states lies in shells that aren't named, such as most elements' outer s, or in no orbital, as between the atoms.", "These states are calculated without spin–orbit coupling, which would split I 5p and In 5p."], "caution": "Some of these results are doubtful; see the notes after them.", "structure": {"cell": {"a": 6.052, "b": 6.031, "c": 6.218, "beta": 93.27}, "sites": [["N", "1a", 0, 0, 0], ["H", "1a", 0.0771, 0, 0.6747], ["H", "1a", 0.075, 0, 0.1518], ["H", "2c", 0.2672, 0.1482, 0.8516], ["H", "2c", 0.8996, 0.138, 0.987], ["In", "1b", 0.6127, 0.5, 0.4024], ["C", "1a", 0.1657, 0, 0.8318], ["I", "1a", 0.5907, 0, 0.3893], ["I", "1b", 0.1134, 0.5, 0.3786], ["I", "1b", 0.6458, 0.5, 0.8901]], "relaxed_in": "r²SCAN+rVV10", "starting_structure": "a calculated one from the Alexandria database"}, "values": {"filled_shells": {"N 2p": {"electrons_per_atom": 3.6, "centre_eV": -10.01, "lower_mark_eV": -10.7, "upper_mark_eV": -7.5}, "H 1s": {"electrons_per_atom": 0.5, "centre_eV": -7.86, "lower_mark_eV": -10.7, "upper_mark_eV": -6.1}, "In 5s": {"electrons_per_atom": 1.4, "centre_eV": -4.78, "lower_mark_eV": -9.3, "upper_mark_eV": -0.4}, "In 5p": {"electrons_per_atom": 1.1, "centre_eV": -3.66, "lower_mark_eV": -4.9, "upper_mark_eV": -1.8}, "C 2p": {"electrons_per_atom": 3.1, "centre_eV": -6.93, "lower_mark_eV": -9.7, "upper_mark_eV": -6.2}, "I 5p": {"electrons_per_atom": 5.3, "centre_eV": -2.67, "lower_mark_eV": -4.5, "upper_mark_eV": -1.8}}, "states_at_the_fermi_level_per_eV_per_atom": 0.086, "mean_states_per_eV_per_atom_in_ranges_from_the_fermi_level": {"−1.5 to 0 eV": 0.051, "−0.3 to 0 eV": 0.079, "0 to 0.3 eV": 0.09, "0 to 1.5 eV": 0.055}, "shares_at_the_fermi_level_percent": {"I 5p": 43, "In 5s": 39, "In 5p": 10, "H 1s": 1, "the rest": 7}, "states_at_the_fermi_level_per_eV_per_atom_of_its_element": {"N 2p": 0.001, "H 1s": 0.001, "In 5s": 0.41, "In 5p": 0.1, "C 2p": 0.001, "I 5p": 0.15}}, "ground_state": {"method": "r²SCAN+rVV10", "program": "our DFT code", "energy_above_hull_meV_per_atom": 48, "magnetic_order": "none"}, "notes_on_the_results": {"notes": ["What a shell has below the lowest energy that is counted, as in the 2s bands of N, O and F, is left out, so its count can be short. That limit may run through a band here, so the marks and centres of N 2p and H 1s may depend on it.", "Within 1.5 eV of the Fermi level the density of states, per eV and atom and averaged over about 0.1 eV, is highest (0.09) at +0.05 eV. It stays above half of that from −0.72 to +0.97 eV. Within 1.5 eV of the Fermi level it is lowest (0.008) at the upper end of that range.", "The remaining notes are on the crystal's structure and ground state.", "The crystal's strongest bonds, judged by their lengths, formed layers before its relaxation, and now form a three-dimensional network.", "In our runs, under 1% of the halogen-rich crystals that began from a measured structure were metals without moments. So the real crystal may distort, split its valences or take moments, and have a gap, though HSE06 seldom opened one in such a metal's own structure."]}, "run_times": {"this_property": ["Our DFT code, r²SCAN+rVV10 single point with density of states (12 atoms, 6×6×6 k-mesh, 11×11×11 k-mesh for the density of states): 65 s on 16 vCPUs (Intel Xeon)."]}}